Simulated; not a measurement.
{"formula": "Ti2Mo4Si5", "space_group": "Ibam", "property": "orbital make-up of the electronic states", "method": {"name": "r²SCAN, with Löwdin's projections of the states", "program": "our DFT code", "known_error": "In our tests on 61 crystals, our DFT code and VASP agreed within 0.05 eV on a centre and 1 point on a share nine times in ten, but another choice of orbitals often changes a share by 10 to 60% of itself, and typically moves a centre by 0.1 eV, or by 0.3 for an early metal's d and 0.7 for a metal's p."}, "notes": ["Our DFT code projects the states on free atoms' orbitals, made orthogonal by Löwdin's method, and our own script averages over energy, so counts and shares are approximate.", "A shell's centre is the mean energy of the middle 80% of its filled states, over all its element's atoms, and its marks are the means around their 10% and 90% points. Its count includes its share of the bonds, so a formally empty shell has one too.", "Energies are from the Fermi level, and states are counted down to −17 eV. A shell may have gaps between its marks, so its centre is a mean and needn't be a level. Weight in a distant band can pull a mark far out, and the centre too.", "Densities of states are of both spins, and are converged to about 5%, except beside narrow peaks and in dips. Those at the Fermi level are averaged over about 0.1 eV, so beside a steep edge they take in its tail.", "The rest of the states lies in shells that aren't named, such as most elements' outer s, or in no orbital, as between the atoms. Most metals' empty p shells aren't projected on, so their neighbours' counts and shares take in part of that weight."], "values": {"filled_shells": {"Ti 3d": {"electrons_per_atom": 2.9, "centre_eV": -2.18, "lower_mark_eV": -5.4, "upper_mark_eV": -0.4}, "Mo 4d": {"electrons_per_atom": 5.5, "centre_eV": -3.04, "lower_mark_eV": -6.6, "upper_mark_eV": -0.7}, "Si 3p": {"electrons_per_atom": 2.8, "centre_eV": -4.17, "lower_mark_eV": -7.6, "upper_mark_eV": -2.0}}, "states_at_the_fermi_level_per_eV_per_atom": 0.56, "mean_states_per_eV_per_atom_in_ranges_from_the_fermi_level": {"−1.5 to 0 eV": 0.48, "−0.3 to 0 eV": 0.53, "0 to 0.3 eV": 0.65, "0 to 1.5 eV": 0.68}, "shares_at_the_fermi_level_percent": {"Mo 4d": 52, "Ti 3d": 34, "Si 3p": 8, "the rest": 7}, "states_at_the_fermi_level_per_eV_per_atom_of_its_element": {"Ti 3d": 1.03, "Mo 4d": 0.8, "Si 3p": 0.092}}, "structure": {"cell": {"a": 7.726, "b": 16.352, "c": 5.03}, "sites": [["Ti", "8j", 0.1155, 0.1419, 0], ["Mo", "8g", 0, 0.308, 0.25], ["Mo", "8j", 0.2497, 0.4366, 0], ["Si", "4a", 0, 0, 0.25], ["Si", "8j", 0.0824, 0.5628, 0], ["Si", "8j", 0.2053, 0.7877, 0]], "relaxed_in": "r²SCAN", "starting_structure": "a calculated one from the Open Quantum Materials Database"}, "ground_state": {"method": "r²SCAN", "program": "our DFT code", "energy_above_hull_meV_per_atom": 14, "magnetic_order": "none"}, "notes_on_the_results": {"notes": ["Within 1.5 eV of the Fermi level the density of states, per eV and atom and averaged over about 0.1 eV, is highest (0.82) at the upper end of that range. Within 1.5 eV of the Fermi level it is lowest (0.33) at −0.80 eV."]}, "run_times": {"this_property": ["Our DFT code, r²SCAN single point with density of states (22 atoms, 8×8×8 k-mesh, 14×14×14 k-mesh for the density of states): 2.5 min on 16 vCPUs (AMD EPYC)."]}}